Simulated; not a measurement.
{"formula": "Na2Nb2SeS3", "space_group": "P3m1", "property": "spin–orbit splittings at the band edges", "method": {"name": "r²SCAN with spin–orbit coupling", "program": "dft", "known_error": "In our tests on 11 semiconductors with no atom heavier than tellurium, r²SCAN's split-off energies were typically 5% under the measured ones (in Carrier and Wei, arXiv:cond-mat/0403409), while its gaps are usually too narrow, and its spin splittings have had only one test against measurement (Sakano et al., arXiv:1205.3005)."}, "notes": ["The bands, and so the gap, were made self-consistent with spin–orbit coupling, with no atom moved.", "Coordinates of k are in the reciprocal axes of the conventional cell."], "structure": {"cell": {"a": 3.452, "c": 14.336}, "sites": [["Na", "1a", 0, 0, 0], ["Na", "1a", 0, 0, 0.491], ["Nb", "1a", 0, 0, 0.2446], ["Nb", "1a", 0, 0, 0.7349], ["Se", "1b", "1/3", "2/3", 0.8522], ["S", "1b", "1/3", "2/3", 0.6279], ["S", "1c", "2/3", "1/3", 0.1369], ["S", "1c", "2/3", "1/3", 0.3522]], "relaxed_in": "r²SCAN", "starting_structure": "a calculated one from the Open Quantum Materials Database"}, "values": {"r²SCAN_gap_without_the_coupling_eV": 0.75, "r²SCAN_gap_with_the_coupling_eV": 0.75, "valence_top_at": "Γ", "conduction_bottom_at": "near k = (0.15, 0.15, 0)", "valence_spin_splitting_meV": 0, "valence_spin_splitting_coefficient_α_eV_Å": "under 0.05", "conduction_spin_splitting_meV": 10}, "ground_state": {"method": "r²SCAN", "program": "dft", "energy_above_hull_meV_per_atom": 7, "magnetic_order": "none"}, "notes_on_the_results": {"notes": ["Without the coupling, neither edge is a threefold level that lies clear of the other bands, so no split-off energy is given.", "Spins at the valence edge: the band's two branches lie within 1 meV of each other. Near Γ they have no splitting that is linear in k, or one with a coefficient under 0.05 eV Å. The fit gives about 0.012, which is too small to be resolved here.", "Spins at the conduction edge: the band's two branches lie 10 meV apart. The edge is a valley away from the k-points at which time reversal makes them meet, so it has no linear coefficient.", "The remaining notes are on the crystal's structure and ground state.", "At its size, the gap in r²SCAN is typically 20 to 40% too narrow, by our tests, and can be under half the real one."]}, "run_times": {"this_property": ["r²SCAN+SOC single point with band energies (8 atoms, 144 k-points, with a search for the band edges over many further k-points): 16 s on 16 vCPUs (Intel Xeon)."]}}